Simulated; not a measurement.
{"formula": "YAl3N4", "space_group": "Cm", "property": "point defect", "of": {"defect": "Al on Y's site"}, "method": {"name": "r²SCAN supercell at one k-point, searched from several starting structures in PBEsol, corrected for its size, and set against HSE06's band edges, with the energies of the states that are stable or nearly so from a larger supercell of 144 atoms", "program": "VASP 6.6.1, with our DFT code for the band edges and the permittivity, and pydefect 0.10.1 for the correction", "known_error": "This sort of defect wasn't checked systematically, but donors' levels deeper than 0.1 eV were 0.4 eV from measured ones on average, and anion vacancies' 0.6 eV, and localised holes were up to 0.8 eV too deep; formation energies were 0.5 eV off for Schottky and Frenkel pairs, nearly all in halides, and a like calculation of neutral oxygen vacancies was 0.8 eV off; those tests had no larger supercell."}, "notes": ["Charges from +2 to −2 were calculated, in a supercell of 72 atoms whose images lie 9.8 Å apart. There, at one mean-value k-point, away from Γ, VASP relaxed 24 defect structures with PBEsol, and then, with r²SCAN, the best at each charge that the defect held. A relaxation stops, often at its first step in the second functional, once it is predicted to gain under 4 meV more in the first or 8 meV in the second, and that gain is counted. One that runs out of steps may have up to 50 meV left. The size correction (after Kumagai and Oba) uses a static permittivity of 9.6 to 11.5 by axis.", "The remaining notes are on the crystal's structure and ground state.", "The gap in r²SCAN is typically 20 to 30% too narrow, by our tests."], "caution": "Some of these results are doubtful; see the notes after them.", "values": {"host_band_gap_eV": 3.71, "stable_charges": [1, 0], "transition_levels": [{"charges": "+1/0", "above_valence_band_eV": 0.5, "below_conduction_band_eV": 3.21, "kind": "hole localised at the defect"}], "formation_energy_with_fermi_level_at_valence_band_top_eV": {"+2": -2.62, "+1": -2.63, "0": -2.12}, "formation_energy_with_fermi_level_in_mid_gap_eV": -2.12, "growth_for_these_energies": {"favours_the_defect": "most", "chemical_potentials_from_elements_at_0_K_eV": {"Al": -0.36, "Y": -1.02}, "in_equilibrium_with": ["the phases into which the crystal would decompose, in its place", "solid AlN from the Materials Project"]}, "unpaired_electrons": {"+1": 1, "0": 0}, "capture_of_a_carrier": {"charge_before": 1, "captures": "electron", "zero_phonon_line_eV": 3.2, "relaxation_energy_eV": 0.77, "mean_phonon_energy_meV": 69, "huang_rhys_factor": 11.2, "classical_barrier_to_nonradiative_capture_eV": 1.91, "emission_peak_if_radiative_eV": 2.43, "emission_width_at_300_K_eV": 0.58}}, "structure": {"cell": {"a": 11.845, "b": 3.27, "c": 5.734, "beta": 118.32}, "sites": [["Y", "2a", 0, 0, 0], ["Al", "2a", 0.236, 0, 0.8851], ["Al", "2a", 0.4981, 0, 0.4855], ["Al", "2a", 0.7509, 0, 0.4139], ["N", "2a", 0.0531, 0, 0.6809], ["N", "2a", 0.3038, 0, 0.2897], ["N", "2a", 0.5733, 0, 0.2668], ["N", "2a", 0.7878, 0, 0.784]], "relaxed_in": "r²SCAN", "starting_structure": "an ordered model of a disordered alloy, made by putting other elements into a structure from the Materials Project or the Crystallography Open Database and relaxing it with the learned potential PET-OMat"}, "ground_state": {"method": "r²SCAN", "program": "our DFT code", "energy_above_hull_meV_per_atom": 276, "magnetic_order": "none"}, "notes_on_the_results": {"notes": ["Its formation energy is below zero at every Fermi level, so either the crystal takes up this defect in bulk, or a competing phase that would limit it isn't listed.", "Aligned by the mean electrostatic potential, HSE06's valence-band top lies 0.68 eV below r²SCAN's, and its conduction-band bottom 0.03 eV above r²SCAN's, whose gap is 3.00 eV with the supercell's settings. Unless it is said below, a deep level stays put while those edges move, so its depth changes by that edge's shift.", "With r²SCAN, VASP also relaxed the states that are stable or nearly so in a larger supercell, of 144 atoms whose images lie 12.4 Å apart, and corrected them likewise. That changed their energies by −0.19 eV at +2, −0.09 eV at +1 with the hole trapped and −0.08 eV at 0. The results include those changes, while the structures, the relaxation that follows a capture and any other state's energy are the first cell's. Counting from the valence-band top, the first cell alone gave (+1/0) at 0.50 eV.", "At the level (+1/0) the hole is localised on a pair of N that were 2.85 Å apart. Its energy is taken from the orbital that it empties, in the distorted cell with that orbital filled, since r²SCAN would spread it out, and moves with the valence-band top from r²SCAN to HSE06.", "At a charge of 0, it has 4 N at 1.86 to 1.94 Å, where Y had 4 N at 2.12 to 2.21 Å. At a charge of +1 the defect has the localised hole. It is shared by two N, which close from 2.85 to 2.59 Å and hold 31% of its orbital each.", "At a charge of +2 it or the atoms near it can rearrange, but the best such structure that was found misses being stable by 0.01 eV where it comes nearest: it has 4 N at 1.82 to 1.88 Å, where Y had 4 N at 2.12 to 2.21 Å, and lies 0.4 Å off the site, and 2 N atoms have moved 0.8 Å towards the defect's site.", "These energies put the crystal 276 meV per atom above its competing phases of other formulas, so it is taken as level with them, which narrows the chemical potentials' range or fixes them.", "At a charge of +1 the defect can capture an electron from the conduction-band bottom, which frees 3.20 eV. The atoms then move, by 1.8 amu^½ Å in mass-weighted distance, and give 0.77 eV to phonons, so the emission peaks at 2.43 eV. Of that relaxation, 0.20 eV is the correction for the cell's size, mostly for the ions' polarisation beyond it. The motion and its forces are only those within the cell. By the forces that set off that motion, the phonons' mean energy is 69 meV, and so the Huang–Rhys factor is 11. That makes the band 0.54 eV wide at half its height in the cold, and 0.58 eV at 300 K. The two states' parabolas cross 1.9 eV up, which is the classical barrier to capture without light. Any error in HSE06's gap passes into these energies. Stiff modes rule the phonons' mean energy, so the Huang–Rhys factor is a lower bound. In our tests in GaN, this method's emission peaks were 0.15 to 0.9 eV too low.", "By this method a hole also traps itself in the perfect crystal, by perhaps 0.18 eV, so no more than the rest of its depth binds it to the defect.", "N₂ is taken as no richer than at 1000 K and 1 bar, and all else is at 0 K. With the Fermi level less than 2.63 eV above the valence-band top its energy is below zero, so it would form until it had pushed the Fermi level back. No growth is in equilibrium with so unstable a crystal. Its own atoms' chemical potentials are on average 0.28 eV higher than those that are used, and one element's may be several times that, which would shift the formation energies, but not the levels.", "An electron that might trap itself beside it wasn't sought. Places off the site weren't searched at a charge of 0, and so small an ion may lie lower at one. Only the nearest neighbours are listed, so longer bonds may be left out. HSE06 often makes so wide a gap too narrow, by a few tenths of an eV or, in the widest, by over 2 eV, so levels may lie further from one edge or both than is given, and one just inside the true gap may be missed. The edges' error also passes into the formation energies of charged states, and of those with a shallow or localised carrier."]}, "run_times": {"this_property": ["Our DFT code, r²SCAN single point (8 atoms, 96 k-points): 4 s on 4 vCPUs (AMD EPYC).", "Our DFT code, HSE06 single point with band energies (8 atoms, 108 k-points, bands at 3 k-points): 39 s on 16 vCPUs (AMD EPYC).", "Our DFT code, r²SCAN single point with band energies (8 atoms, 225 k-points, bands at 4 k-points): 8 s on 4 vCPUs (AMD EPYC).", "Our DFT code, r²SCAN DFPT Γ-point phonons, permittivity and Born charges with their ground state (8 atoms, 96 k-points, further k-points of its own for the field's response): 10 s on 16 vCPUs (AMD EPYC).", "pydefect, finite-size charge corrections, 32 runs: 2 to 3 s each on 4 vCPUs, summing to 70 s.", "Its runs, timed or not, include those on the perfect crystal, and any on an element, but not those behind its hull of competing phases."]}}